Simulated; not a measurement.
{"formula": "Ce3Si2S8Cl", "space_group": "C2/c", "property": "band gap", "method": {"name": "HSE06, without phonons or spin–orbit coupling", "program": "dft", "known_error": "We have no test on such magnets, and in our tests on 44 magnetic insulators of 3d metals HSE06 missed the measured gap by 0.7 eV on average."}, "notes": ["The remaining notes are on the crystal's structure and ground state.", "r²SCAN leaves the 4f electron of trivalent Ce at the Fermi level, which can make an insulator a metal. A partly filled 4f shell has several states in r²SCAN, and a calculation can end in one that is up to 0.1 eV per atom above the lowest.", "r²SCAN can choose the wrong magnetic order, or give one to a crystal that really has none."], "caution": "The crystal's structure or ground state is in some doubt; see the notes after the results.", "values": {"band_gap_eV": 3.76, "gap_type": "direct", "valence_top_at": "Γ", "conduction_bottom_at": "Γ", "least_direct_gap_eV": 3.76}, "measured": ["Measured: band gap 2.77 eV (monoclinic)."], "structure": {"cell": {"a": 15.672, "b": 7.73, "c": 11.06, "beta": 96.5}, "sites": [["Ce", "4e", 0, 0.1177, 0.25], ["Ce", "8f", 0.1931, 0.3786, 0.6869], ["Si", "8f", 0.1606, 0.0309, 0.0312], ["S", "8f", 0.0656, 0.1555, 0.5549], ["S", "8f", 0.1465, 0.2487, 0.1419], ["S", "8f", 0.1485, 0.0884, 0.8431], ["S", "8f", 0.2155, 0.4264, 0.4155], ["Cl", "4e", 0, 0.4955, 0.25]], "relaxed_in": "r²SCAN", "starting_structure": "a measured one from the Crystallography Open Database"}, "ground_state": {"method": "r²SCAN", "program": "dft", "energy_above_hull_meV_per_atom": 0, "band_gap_eV": 0.98, "magnetic_order": "antiferromagnetic", "kind_of_order_is_decided_in_this_method": false}, "notes_on_the_results": {"notes": ["The remaining notes are on the crystal's structure and ground state.", "The magnetic order is undecided, since the lowest states are too close to rank with confidence."]}, "run_times": {"this_property": ["HSE06 single point with band energies (28 atoms, 15 k-points, bands at 6 k-points, spin-polarised): 29 min on 32 vCPUs (AMD EPYC)."]}}